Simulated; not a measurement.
{"formula": "KTaF6", "space_group": "P4_2/mcm", "property": "effective masses", "method": {"name": "r²SCAN without spin–orbit coupling or phonons, as the bare bands' conductivity masses, averaged over each edge's carriers at 300 K", "program": "The DFT code and BoltzTraP2 26.3.1"}, "notes": ["A carrier's mass is the harmonic mean over directions.", "The distance to the next band is the least at one k-point, among the states within 0.1 eV of the edge.", "A density-of-states mass gives the effective density of states at 300 K, and can lie under the conductivity mass where a band isn't parabolic.", "Spin–orbit coupling on its heavy atoms can change the masses markedly.", "Values are capped at 50 mₑ. A heavier mass is only rough, and the interpolation's noise can make it far too light.", "The remaining notes are on the crystal's structure and ground state.", "The gap of a halide in r²SCAN is typically 25 to 35% too narrow, by our tests.", "With spin–orbit coupling a gap in r²SCAN is usually too narrow, so it needn't be nearer the real one than the gap without."], "caution": "Some of these results are doubtful; see the notes after them.", "structure": {"cell": {"a": 5.265, "c": 9.669}, "sites": [["K", "2b", 0, 0, 0.25], ["Ta", "2c", 0.5, 0.5, 0], ["F", "4i", 0.2428, 0.2428, 0], ["F", "8o", 0.3179, 0.3179, 0.3618]], "relaxed_in": "r²SCAN", "starting_structure": "a calculated one from the Materials Project"}, "values": {"electron_mass_mₑ": 39, "electron_masses_by_direction_mₑ": {"in the ab plane": 32, "along c": "over 50"}, "electron_density_of_states_mass_mₑ": 38, "effective_density_of_conduction_states_at_300_K_per_cm3": 5.8e+21, "conduction_bottom_at": "M", "distance_to_the_next_conduction_band_eV": 0.0, "hole_mass_mₑ": 13, "hole_masses_by_direction_mₑ": {"in the ab plane": 17, "along c": 8.9}, "hole_density_of_states_mass_mₑ": 12, "effective_density_of_valence_states_at_300_K_per_cm3": 9.8e+20, "valence_top_at": "Γ", "distance_to_the_next_valence_band_eV": 0.0}, "ground_state": {"method": "r²SCAN", "program": "dft", "energy_above_hull_meV_per_atom": 0, "magnetic_order": "none"}, "notes_on_the_results": {"notes": ["Electrons, whose edge lies at M: 32.5 mₑ in the ab plane and 68 along c, with a harmonic mean of 39.3. Their density-of-states mass, with all bands and valleys, is 37.5 mₑ. Two bands meet at the edge, to within 5 meV."], "on_the_method": {"known_error": "We have no test on bands as narrow as its electrons' and holes', whose masses depend strongly on the functional, and whose real carriers often hop as small polarons."}}, "run_times": {"this_property": ["r²SCAN single point with band energies, 2 runs (16 atoms, 36 k-points): 11 s (bands at 1 k-point) and 17 s (bands at 30 k-points) on 4 vCPUs (Intel Xeon).", "r²SCAN single point with band energies, 4 runs (16 atoms, 36 k-points): from 8 s to 30 s (both of those: bands at 320 k-points) on 16 vCPUs, summing to 61 s.", "BoltzTraP2, band interpolation and Boltzmann transport (16 atoms, 17 bands, 192 irreducible k-points): 6 s on 4 vCPUs (AMD EPYC).", "Together these used 19 vCPU-minutes."]}}